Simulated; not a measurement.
{"formula": "Ac2FeRhO6", "space_group": "P2_1/c", "property": "band gap", "method": {"name": "HSE06, without phonons or spin–orbit coupling, but for the values that name the coupling", "program": "dft", "known_error": "In our tests on 44 magnetic insulators of 3d metals, HSE06 missed the measured gap, mostly an edge of absorption, by 0.7 eV on average, and was usually too wide."}, "notes": ["Whether the gap is direct is judged in the zone of the magnetic cell, which is twice as large as the crystal's primitive cell and folds its bands.", "Excitations within a partly filled d shell can absorb light far below this gap.", "That is with the moments along c, and is only an estimate, since a magnet's band edges may be other states in the two methods.", "The remaining notes are on the crystal's structure and ground state.", "r²SCAN+U can choose the wrong magnetic order, or give one to a crystal that really has none."], "values": {"band_gap_eV": 2.8, "gap_type": "indirect", "least_direct_gap_eV": 2.88, "band_gap_with_spin_orbit_eV": 2.75, "sizes_of_the_largest_moments_within_atomic_spheres_μB": {"Fe": 3.98}}, "structure": {"cell": {"a": 5.704, "b": 5.633, "c": 9.811, "beta": 125.5}, "sites": [["Fe", "2a", 0, 0, 0], ["Rh", "2d", 0.5, 0, 0.5], ["Ac", "4e", 0.247, 0.0174, 0.7504], ["O", "4e", 0.1938, 0.2311, 0.4673], ["O", "4e", 0.2346, 0.7272, 0.4673], ["O", "4e", 0.3078, 0.0047, 0.2472]], "relaxed_in": "r²SCAN+U (U = 2.5 eV on Fe)", "starting_structure": "a calculated one from the Alexandria database"}, "ground_state": {"method": "r²SCAN+U", "program": "dft", "energy_above_hull_meV_per_atom": 0, "band_gap_eV": 1.48, "band_gap_with_spin_orbit_eV": 1.43, "magnetic_order": "antiferromagnetic"}, "notes_on_the_results": {"notes": ["The gap with spin–orbit coupling is HSE06's, less the 0.05 eV that the coupling takes from the gap in r²SCAN+U on this structure."]}, "run_times": {"this_property": ["HSE06 single point with band energies (40 atoms, 12 k-points, bands at 3 k-points, spin-polarised): 1.7 min on 32 vCPUs (Intel Xeon)."]}}